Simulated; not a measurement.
{"subject": "A step of wet etching: the Ge–O bond of Ge(GeH₃)₃–OH, attacked in water by HF₂⁻, with 3 further water molecules", "context": "The cluster is a free molecule that stands for one site of germanium, with no lattice to hold it. The etchant is met in buffered and dilute HF. Clusters and etchants are crossed systematically, so this needn't be a workable etch, and one step's rate isn't a film's etch rate.", "cluster_smiles": "[GeH3][Ge:1]([GeH3])([GeH3])[OH:2]", "etchant_smiles": "[F-:3].F", "numbered_atoms": "1 is the centre, 2 leaves it, and 3 or an atom like it attacks. Protons on N, O, S and halogens are free to move, so the names are of the starting forms.", "total_charge": -1, "method": {"search": "A learned potential (OrbMol-v2), with a correction for the solvent that we fitted to DFT, searched at random for the complexes, intermediates and saddles, with protons passing directly or by way of the other molecules. It kept only paths on which the named etchant breaks the named bond, though a water may bind the centre too, and which leave the cluster's other bonds whole. So an attack by another of the molecules, on another bond or on a capping group may be faster. Most of that search ran on a quicker network that we taught to copy the potential, which then refined the lowest. All structures are closed shells, so no path by way of radicals, or of the solid's own electrons and holes, was searched.", "structures_and_vibrations": "B3LYP-D4 in PySCF, in a C-PCM continuum of water with SMD's radii (but at least 2 Å for metals), then converged the lowest candidates, followed each saddle downhill to both its ends by relaxations in short steps, and gave the vibrations, by differences of its forces. Its basis is def2-SVP on H to F, and def2-TZVP on heavier atoms without the main groups' f functions, with diffuse functions on N, chalcogens and halogens. Every structure, vibration and energy here is from DFT or beyond. ", "energies": "Final energies are single points by PySCF, in the def2-TZVPD basis with density fitting, in SMD's continuum of water at 25 °C, with SMD18's radii for Br and I and at least 2 Å for each metal. Elements past Kr have def2's scalar-relativistic core potentials, and there is no other relativity, no spin–orbit coupling and no counterpoise correction. The second continuum is C-PCM, with 1.2 times the van der Waals radii (1.32 Å for H, and at least 2.4 Å for metals) and no surface tensions. The values in a vacuum are on the same structures. There most ions with two or more negative charges don't bind their last electrons, which only the basis holds in. CCSD(T) is a composite estimate of its basis limit in a vacuum, with ωB97M-V's solvation energy added: Hartree–Fock in quadruple zeta, MP2's correlation extrapolated from triple and quadruple zeta (both by PySCF), and Psi4's DLPNO-CCSD(T) less its local MP2 in triple zeta, with its normal cut-offs, but for a tight one on pairs and looser ones on triples. The bases are jun-cc-pV(n+d)Z for H, B to F and Al to Cl, cc-pwCVnZ for the d block, and aug-cc-pwCVnZ less its highest diffuse shell for the heavier p block, with core potentials from Cu on. The d block's outer cores and the heavier p block's d shells are correlated, and other cores are frozen. On 14 small reactions of ours, the local approximation was 0.014 eV (0.6% of their mean size) from canonical CCSD(T) on average, and at most 0.04 eV (3%), and bound every complex a little too weakly.", "charges_and_bond_orders": "Charges, Wiberg's bond orders (both in intrinsic atomic orbitals) and frontier levels are ωB97M-V's in SMD. Atoms are numbered by their lines in that point's own structure, and angles are in degrees.", "free_energies": "A free energy adds to each method's energy the zero-point and thermal terms of a rigid rotor and harmonic oscillator, with Grimme's free-rotor entropy for soft modes, at 1 mol/L. Each state is the lowest arrangement that was found for it, with no symmetry number or entropy of conformers, so values are for one bond. Changes of conformer and of hydrogen bonds, the moves of protons away from an intermediate's centre or within the reactants' and products' complexes, and a metal's uptake of water are all taken to be fast.", "barriers_and_rates": "The barrier is the largest rise in free energy along the path, from the separate reactants, their complex, or any intermediate that is reached before that rise's top. B3LYP-D4, with estimated thermal terms, judges which minima off the path are so reached. But where such a minimum seemed deep enough to raise the barrier, and its way in lay within about 30 kJ/mol of that top, ωB97M-V at 25 °C settles it for all methods. Every method's barrier is along the path that is lowest by ωB97M-V, which needn't be its own lowest. Rates are Eyring's, with no tunnelling or recrossing. The continuum is that of pure water at 25 °C at every temperature, which is a rough stand-in for a hot or concentrated bath, and its own entropy is counted in the energy. Bringing molecules together costs a gas's entropy here, so a barrier from the separate reactants probably grows too fast with temperature, by roughly 15 kJ/mol in 100 K, and these rates give no reliable activation energy."}, "known_errors": "These calculations missed their check against measurements, in every method. On 31 measured rates of molecules in water, ωB97M-V's barriers are 13 kJ/mol (17%) off on average, which is over a hundredfold in rate. It orders 49 of 53 clearly different pairs of molecules' rates rightly, but its differences are about as far off as the measured ones are large. Against 19 etch rates of Si, Ge and their compounds, each taken as one site's barrier, it's 27 kJ/mol (30%) off, and orders only 16 of 21 clear pairs rightly, so it doesn't predict selectivities. Its 22 activation energies are 30 kJ/mol (51%) too low on average. No molecule tested an oxidation, fluoride's attack on Si, or any bond of Si or Ge but Si–O, and nothing tested HfO₂, ZrO₂, a low-k film or any III–V compound but AlN. In our own tests, three new searches in place of the one, with an earlier and less thorough way of following them up, moved 102 barriers by 4 kJ/mol (6%) on average, 13 of them by over 10, and by at most 26. Converging and vibrating the structures again in a triple-zeta basis on every atom moved 21 smaller cases' barriers by 1.2 kJ/mol (1.4%) on average, and by at most 4. The forces leave out the grid's response. Adding it, on a finer grid, moved 34 structures' free energies by 0.3 kJ/mol on average (0.4% of a typical barrier), and by at most 3.", "separate_reactants": {"about": "The zero of every level is the cluster alone at 1 mol/L, and the etchant together with its waters at 1 mol/L, each in the continuum. The etchant's waters are arranged as in a further search, for forms with fewer hydrogen bonds, whose softer vibrations lower the free energy. ", "cluster": {"centre": "Ge2", "centre's_charge": 0.46, "centre's_neighbours": [{"atoms": "Ge2–O1", "group": "OH, which leaves", "length_ang": 1.853, "bond_order": 0.73, "charge": -0.89, "hydrogen_bonds_accepted": 0}, {"atoms": "Ge2–Ge3", "group": "GeH₃", "length_ang": 2.44, "bond_order": 0.97, "charge": 0.28, "angle_from_the_leaving_atom": 103}, {"atoms": "Ge2–Ge4", "group": "GeH₃", "length_ang": 2.448, "bond_order": 0.95, "charge": 0.26, "angle_from_the_leaving_atom": 108}, {"atoms": "Ge2–Ge5", "group": "GeH₃", "length_ang": 2.448, "bond_order": 0.95, "charge": 0.26, "angle_from_the_leaving_atom": 108}], "highest_filled_eV": -8.948, "lowest_empty_eV": 0.971}, "etchant_with_its_waters": {"molecules": "HF₂⁻ + 3 H₂O", "highest_filled_eV": -11.33, "imaginary_modes_counted_as_real_per_cm": ["52i"]}}, "mechanism": "associative: the centre takes a new group, and the bond breaks afterwards", "lowest_path_found": [{"point": "the reactants' complex", "molecules": "Ge₄H₁₀O + HF₂⁻ + 3 H₂O", "free_energy_at_25_C_kJ_per_mol": {"ωB97M-V": 28.3, "PBE0-D3(BJ)": 24.3, "r²SCAN-D4": 20.0, "LC-ωPBE-D3(BJ)": 30.7, "ωB97M-V in C-PCM": 27.0}, "energy_without_thermal_terms_by_ωB97M-V_kJ_per_mol": -41.4, "centre": "Ge2", "centre's_charge": 0.44, "centre's_neighbours": [{"atoms": "Ge2–O5", "group": "OH, which leaves", "length_ang": 1.85, "bond_order": 0.71, "charge": -0.83, "hydrogen_bonds_accepted": 2}, {"atoms": "Ge2–Ge1", "group": "GeH₃", "length_ang": 2.445, "bond_order": 0.96, "charge": 0.27, "angle_from_the_leaving_atom": 107}, {"atoms": "Ge2–Ge3", "group": "GeH₃", "length_ang": 2.446, "bond_order": 0.96, "charge": 0.26, "angle_from_the_leaving_atom": 105}, {"atoms": "Ge2–Ge4", "group": "GeH₃", "length_ang": 2.438, "bond_order": 0.97, "charge": 0.28, "angle_from_the_leaving_atom": 103}], "imaginary_modes_counted_as_real_per_cm": ["11i"]}, {"point": "held point 1", "what": "No clearly lower saddle was found for this part, in which Ge2–F7 forms. So B3LYP-D4 held that bond at a series of lengths, and relaxed each structure from its neighbour, starting from an arrangement that the learned potential had searched for. This is that scan's highest point.", "scan's_lengths_ang": [2.38, 2.52], "scan's_B3LYP-D4_energies_above_a_minimum_with_the_bond_whole_kJ_per_mol": [0.8, -1.0], "free_energy_at_25_C_kJ_per_mol": {"ωB97M-V": 46.8, "PBE0-D3(BJ)": 51.4, "r²SCAN-D4": 45.5, "LC-ωPBE-D3(BJ)": 50.6, "ωB97M-V in C-PCM": 39.8}, "energy_without_thermal_terms_by_ωB97M-V_kJ_per_mol": -23.5, "note": "By ωB97M-V, with the thermal terms, it lies under a neighbouring minimum, and so is no barrier from that side.", "centre": "Ge2", "centre's_charge": 0.45, "centre's_neighbours": [{"atoms": "Ge2–O5", "group": "OH, which leaves", "length_ang": 1.939, "bond_order": 0.57, "charge": -0.82, "hydrogen_bonds_accepted": 2}, {"atoms": "Ge2–Ge1", "group": "GeH₃", "length_ang": 2.434, "bond_order": 0.97, "charge": 0.28, "angle_from_the_leaving_atom": 98}, {"atoms": "Ge2–Ge3", "group": "GeH₃", "length_ang": 2.436, "bond_order": 0.96, "charge": 0.28, "angle_from_the_leaving_atom": 101}, {"atoms": "Ge2–Ge4", "group": "GeH₃", "length_ang": 2.436, "bond_order": 0.96, "charge": 0.28, "angle_from_the_leaving_atom": 101}, {"atoms": "Ge2–F7", "group": "F", "length_ang": 2.379, "bond_order": 0.14, "charge": -0.65, "hydrogen_bonds_accepted": 1, "angle_from_the_leaving_atom": 178}]}, {"point": "intermediate 1", "what": "an adduct", "molecules": "Ge₄H₁₀OF⁻ + HF + 3 H₂O", "free_energy_at_25_C_kJ_per_mol": {"ωB97M-V": 48.4, "PBE0-D3(BJ)": 53.3, "r²SCAN-D4": 45.6, "LC-ωPBE-D3(BJ)": 53.5, "ωB97M-V in C-PCM": 42.0}, "energy_without_thermal_terms_by_ωB97M-V_kJ_per_mol": -23.9, "centre": "Ge2", "centre's_charge": 0.44, "centre's_neighbours": [{"atoms": "Ge2–O5", "group": "OH, which leaves", "length_ang": 1.97, "bond_order": 0.53, "charge": -0.81, "hydrogen_bonds_accepted": 1}, {"atoms": "Ge2–Ge1", "group": "GeH₃", "length_ang": 2.435, "bond_order": 0.96, "charge": 0.28, "angle_from_the_leaving_atom": 100}, {"atoms": "Ge2–Ge3", "group": "GeH₃", "length_ang": 2.436, "bond_order": 0.97, "charge": 0.28, "angle_from_the_leaving_atom": 98}, {"atoms": "Ge2–Ge4", "group": "GeH₃", "length_ang": 2.435, "bond_order": 0.97, "charge": 0.29, "angle_from_the_leaving_atom": 96}, {"atoms": "Ge2–F7", "group": "F", "length_ang": 2.372, "bond_order": 0.16, "charge": -0.67, "hydrogen_bonds_accepted": 2, "angle_from_the_leaving_atom": 178}]}, {"point": "saddle 1", "what": "Between the two ends of its descents, H21 moves from F7 to O5.", "unstable_mode_per_cm": "49i", "that_mode_mostly_changes": ["F7–H21", "O5–H21", "Ge2–O5"], "free_energy_at_25_C_kJ_per_mol": {"ωB97M-V": 50.8, "PBE0-D3(BJ)": 56.2, "r²SCAN-D4": 48.9, "LC-ωPBE-D3(BJ)": 53.9, "ωB97M-V in C-PCM": 49.8}, "energy_without_thermal_terms_by_ωB97M-V_kJ_per_mol": -14.3, "centre": "Ge2", "centre's_charge": 0.46, "centre's_neighbours": [{"atoms": "Ge2–O5", "group": "OH₂, which leaves", "length_ang": 2.22, "bond_order": 0.31, "charge": -0.76, "hydrogen_bonds_accepted": 1}, {"atoms": "Ge2–Ge1", "group": "GeH₃", "length_ang": 2.436, "bond_order": 0.97, "charge": 0.28, "angle_from_the_leaving_atom": 90}, {"atoms": "Ge2–Ge3", "group": "GeH₃", "length_ang": 2.439, "bond_order": 0.96, "charge": 0.28, "angle_from_the_leaving_atom": 89}, {"atoms": "Ge2–Ge4", "group": "GeH₃", "length_ang": 2.44, "bond_order": 0.96, "charge": 0.28, "angle_from_the_leaving_atom": 89}, {"atoms": "Ge2–F6", "group": "F", "length_ang": 2.015, "bond_order": 0.35, "charge": -0.66, "hydrogen_bonds_accepted": 1, "angle_from_the_leaving_atom": 179}], "other_changing_bonds": [{"atoms": "O5–H21", "length_ang": 1.165, "bond_order": 0.47}, {"atoms": "F7–H21", "length_ang": 1.186, "bond_order": 0.36}]}, {"point": "intermediate 2", "what": "an adduct", "molecules": "Ge₄H₁₁OF + F⁻ + 3 H₂O", "free_energy_at_25_C_kJ_per_mol": {"ωB97M-V": 32.4, "PBE0-D3(BJ)": 40.2, "r²SCAN-D4": 31.8, "LC-ωPBE-D3(BJ)": 40.4, "ωB97M-V in C-PCM": 29.5}, "energy_without_thermal_terms_by_ωB97M-V_kJ_per_mol": -45.2, "centre": "Ge2", "centre's_charge": 0.48, "centre's_neighbours": [{"atoms": "Ge2–O5", "group": "OH₂, which leaves", "length_ang": 2.522, "bond_order": 0.17, "charge": -0.8, "hydrogen_bonds_accepted": 0}, {"atoms": "Ge2–Ge1", "group": "GeH₃", "length_ang": 2.441, "bond_order": 0.96, "charge": 0.28, "angle_from_the_leaving_atom": 85}, {"atoms": "Ge2–Ge3", "group": "GeH₃", "length_ang": 2.44, "bond_order": 0.96, "charge": 0.28, "angle_from_the_leaving_atom": 79}, {"atoms": "Ge2–Ge4", "group": "GeH₃", "length_ang": 2.443, "bond_order": 0.96, "charge": 0.28, "angle_from_the_leaving_atom": 88}, {"atoms": "Ge2–F7", "group": "F", "length_ang": 1.902, "bond_order": 0.47, "charge": -0.66, "hydrogen_bonds_accepted": 0, "angle_from_the_leaving_atom": 177}]}, {"point": "held point 2", "what": "No clearly lower saddle was found for this part, in which Ge2–O5 breaks. So B3LYP-D4 held that bond at a series of lengths, and relaxed each structure from its neighbour, starting from an arrangement that the learned potential had searched for. All of that scan lies under a minimum with the bond whole, in another arrangement, so this is that minimum, with the bond held. Any barrier between the two arrangements isn't counted.", "scan's_lengths_ang": [2.52, 2.56], "scan's_B3LYP-D4_energies_above_a_minimum_with_the_bond_whole_kJ_per_mol": [-1.7, -1.9], "free_energy_at_25_C_kJ_per_mol": {"ωB97M-V": 33.1, "PBE0-D3(BJ)": 40.9, "r²SCAN-D4": 32.5, "LC-ωPBE-D3(BJ)": 41.1, "ωB97M-V in C-PCM": 30.2}, "energy_without_thermal_terms_by_ωB97M-V_kJ_per_mol": -45.2, "centre": "Ge2", "centre's_charge": 0.48, "centre's_neighbours": [{"atoms": "Ge2–O5", "group": "OH₂, which leaves", "length_ang": 2.522, "bond_order": 0.17, "charge": -0.8, "hydrogen_bonds_accepted": 0}, {"atoms": "Ge2–Ge1", "group": "GeH₃", "length_ang": 2.441, "bond_order": 0.96, "charge": 0.28, "angle_from_the_leaving_atom": 85}, {"atoms": "Ge2–Ge3", "group": "GeH₃", "length_ang": 2.44, "bond_order": 0.96, "charge": 0.28, "angle_from_the_leaving_atom": 79}, {"atoms": "Ge2–Ge4", "group": "GeH₃", "length_ang": 2.443, "bond_order": 0.96, "charge": 0.28, "angle_from_the_leaving_atom": 88}, {"atoms": "Ge2–F7", "group": "F", "length_ang": 1.902, "bond_order": 0.47, "charge": -0.66, "hydrogen_bonds_accepted": 0, "angle_from_the_leaving_atom": 177}]}, {"point": "the products' complex", "molecules": "Ge₄H₉F₂⁻ + 4 H₂O", "free_energy_at_25_C_kJ_per_mol": {"ωB97M-V": 13.9, "PBE0-D3(BJ)": 23.8, "r²SCAN-D4": 15.5, "LC-ωPBE-D3(BJ)": 22.6, "ωB97M-V in C-PCM": 15.9}, "energy_without_thermal_terms_by_ωB97M-V_kJ_per_mol": -60.6, "centre": "Ge2", "centre's_charge": 0.51, "centre's_neighbours": [{"atoms": "Ge2–O5", "group": "OH₂, which leaves", "length_ang": 4.327, "bond_order": 0, "charge": -0.81, "hydrogen_bonds_accepted": 1}, {"atoms": "Ge2–Ge1", "group": "GeH₃", "length_ang": 2.439, "bond_order": 0.96, "charge": 0.28}, {"atoms": "Ge2–Ge3", "group": "GeH₃", "length_ang": 2.441, "bond_order": 0.96, "charge": 0.28}, {"atoms": "Ge2–Ge4", "group": "GeH₃", "length_ang": 2.438, "bond_order": 0.96, "charge": 0.28}, {"atoms": "Ge2–F6", "group": "F", "length_ang": 2.445, "bond_order": 0.14, "charge": -0.63, "hydrogen_bonds_accepted": 3}, {"atoms": "Ge2–F7", "group": "F", "length_ang": 1.889, "bond_order": 0.48, "charge": -0.66, "hydrogen_bonds_accepted": 0}], "imaginary_modes_counted_as_real_per_cm": ["22i"]}], "barrier": {"at_25_C_kJ_per_mol": {"ωB97M-V": 50.8, "PBE0-D3(BJ)": 56.2, "r²SCAN-D4": 48.9, "LC-ωPBE-D3(BJ)": 53.9, "ωB97M-V in C-PCM": 49.8}, "range_over_the_methods_kJ_per_mol": 7.3, "that_range_as_percent_of_ωB97M-V's_barrier": 14, "by_ωB97M-V_it_runs": "from the separate reactants to saddle 1", "its_parts_by_ωB97M-V_kJ_per_mol": {"energy_in_a_vacuum": -46.5, "the_continuum": 32.2, "zero_point_energy": 3.7, "thermal_enthalpy": -2.3, "minus_T_times_entropy": 63.8}, "the_same_rise_by_the_structures'_B3LYP-D4_kJ_per_mol": 50.8}, "rates": [{"celsius": 25, "barrier_by_ωB97M-V_kJ_per_mol": 50.8, "log10_of_the_rate_per_second_with_1_mol_per_L_of_etchant": {"ωB97M-V": 3.9, "PBE0-D3(BJ)": 3.0, "r²SCAN-D4": 4.2, "LC-ωPBE-D3(BJ)": 3.3, "ωB97M-V in C-PCM": 4.1}, "log10_of_the_dilute_rate_constant_from_the_separate_reactants_by_ωB97M-V_L_per_mol_s": 3.9}, {"celsius": 80, "barrier_by_ωB97M-V_kJ_per_mol": 62.3, "log10_of_the_rate_per_second_with_1_mol_per_L_of_etchant": {"ωB97M-V": 3.6, "PBE0-D3(BJ)": 2.9, "r²SCAN-D4": 3.9, "LC-ωPBE-D3(BJ)": 3.2, "ωB97M-V in C-PCM": 3.8}}], "another_path": {"mechanism": "associative: the centre takes a new group, and the bond breaks afterwards", "points": ["the reactants' complex", {"point": "saddle 2", "what": "Between the two ends of its descents, Ge2–F6 forms, H21 moves from F7 to O8 and H22 moves from O8 to O5.", "unstable_mode_per_cm": "969i", "that_mode_mostly_changes": ["O8–H22", "O5–H22", "O8–H21", "F7–H21"], "free_energy_at_25_C_kJ_per_mol": {"ωB97M-V": 62.9, "PBE0-D3(BJ)": 62.8, "r²SCAN-D4": 53.1, "LC-ωPBE-D3(BJ)": 62.3, "ωB97M-V in C-PCM": 65.3}, "energy_without_thermal_terms_by_ωB97M-V_kJ_per_mol": 6.1, "centre": "Ge2", "centre's_charge": 0.44, "centre's_neighbours": [{"atoms": "Ge2–O5", "group": "OH₂, which leaves", "length_ang": 2.09, "bond_order": 0.41, "charge": -0.79, "hydrogen_bonds_accepted": 0}, {"atoms": "Ge2–Ge1", "group": "GeH₃", "length_ang": 2.437, "bond_order": 0.97, "charge": 0.29, "angle_from_the_leaving_atom": 92}, {"atoms": "Ge2–Ge3", "group": "GeH₃", "length_ang": 2.44, "bond_order": 0.96, "charge": 0.28, "angle_from_the_leaving_atom": 93}, {"atoms": "Ge2–Ge4", "group": "GeH₃", "length_ang": 2.439, "bond_order": 0.97, "charge": 0.28, "angle_from_the_leaving_atom": 91}, {"atoms": "Ge2–F6", "group": "F", "length_ang": 2.15, "bond_order": 0.27, "charge": -0.65, "hydrogen_bonds_accepted": 2, "angle_from_the_leaving_atom": 178}], "other_changing_bonds": [{"atoms": "O5–H22", "length_ang": 1.205, "bond_order": 0.43}, {"atoms": "F7–H21", "length_ang": 1.159, "bond_order": 0.39}, {"atoms": "O8–H21", "length_ang": 1.189, "bond_order": 0.45}, {"atoms": "O8–H22", "length_ang": 1.213, "bond_order": 0.42}]}, "intermediate 2", "held point 2", "the products' complex"], "barrier_at_25_C_kJ_per_mol": {"ωB97M-V": 62.9, "PBE0-D3(BJ)": 62.8, "r²SCAN-D4": 53.1, "LC-ωPBE-D3(BJ)": 62.3, "ωB97M-V in C-PCM": 65.3}}, "net_reaction": {"about": "That bond's reaction with the neutral reagent, between separate molecules in the continuum with no explicit water, each at 1 mol/L but for water, which is pure. Against eight measured equilibria, ωB97M-V's net reactions are 28 kJ/mol (109%) too favourable for the four in which HF replaces a borate's OH, and 6 (47%) off on average for the rest. Against the NBS tables (Wagman et al., J. Phys. Chem. Ref. Data 11, Suppl. 2, 1982), ωB97M-V in SMD hydrates a lone HF 14 kJ/mol (43%) too weakly, and a water 4 kJ/mol (16%) too strongly, which by itself makes the side with HF too high.", "smiles": "F + [OH][Ge]([GeH3])([GeH3])[GeH3] >> O + [F][Ge]([GeH3])([GeH3])[GeH3]", "free_energy_at_25_C_kJ_per_mol": {"ωB97M-V": -33.4, "PBE0-D3(BJ)": -30.2, "r²SCAN-D4": -33.3, "LC-ωPBE-D3(BJ)": -31.9, "CCSD(T)": -28.2, "ωB97M-V in C-PCM": -28.9}, "energy_without_thermal_terms_by_ωB97M-V_kJ_per_mol": -41.8}, "other_saddles_or_held_points": {"about": "These are the structures' own B3LYP-D4 energies, with no thermal terms, above the reactants' complex. None is on the paths above.", "list": [{"between": ["the products' complex", "intermediate 1"], "is_a_saddle": true, "energy_kJ_per_mol": 44.7, "changing_bonds_ang": ["Ge–O 2.12", "O–H 1.30", "F–H 1.19", "O–H 1.13", "O–H 1.16"]}, {"between": ["the reactants' complex", "the products' complex"], "is_a_saddle": true, "energy_kJ_per_mol": 52.4, "changing_bonds_ang": ["Ge–O 3.24", "Ge–F 1.92", "Ge–F 3.06", "O–H 1.02", "F–H 1.46"]}]}, "starts_in_the_search": 9800, "series": ["Ge–OH, with H or GeH₃ on the centre, in which what changes is the number of GeH₃ groups on the centre", "Ge(GeH₃)₃–OH with each etchant"], "structures_ang": {"the separate cluster": ["O 1.808 0.984 -0.810", "Ge 0.306 0.133 -0.140", "Ge 0.783 -2.222 -0.567", "Ge 0.159 0.662 2.246", "Ge -1.631 0.958 -1.389", "H 1.740 1.945 -0.694", "H 2.061 -2.662 0.175", "H -0.398 -3.080 -0.070", "H 0.976 -2.472 -2.077", "H 1.419 0.174 2.992", "H 0.029 2.186 2.452", "H -1.077 -0.023 2.864", "H -1.779 2.484 -1.209", "H -2.918 0.277 -0.878", "H -1.479 0.656 -2.895"], "the reactants' complex": ["Ge 2.014 0.933 2.650", "Ge 0.210 -0.311 1.566", "Ge -1.994 0.651 2.014", "Ge 0.321 -2.724 1.904", "O 0.459 -0.135 -0.258", "F -0.414 -0.286 -4.062", "F -0.415 1.971 -3.690", "O 0.023 2.431 -1.080", "O -1.700 -1.104 -1.755", "O 1.710 -1.153 -2.514", "H 1.949 2.423 2.257", "H 1.890 0.824 4.184", "H 3.389 0.374 2.227", "H -2.255 0.743 3.531", "H -3.107 -0.205 1.373", "H -2.069 2.073 1.416", "H 1.680 -3.273 1.423", "H 0.157 -3.046 3.402", "H -0.804 -3.426 1.118", "H -0.821 2.668 -0.666", "H -0.980 -0.810 -1.153", "H 1.354 -0.859 -1.646", "H -0.182 2.312 -2.038", "H 0.341 0.809 -0.537", "H -1.349 -0.874 -2.639", "H 1.007 -0.888 -3.143", "H -0.415 0.883 -3.883"], "held point 1": ["Ge -1.436 -0.151 1.342", "Ge -0.318 -0.214 -0.819", "Ge -0.014 -2.406 -1.835", "Ge -0.653 1.685 -2.308", "O 1.480 0.144 -0.187", "F -4.414 0.669 -1.254", "F -2.545 -0.673 -1.519", "O 2.583 0.632 3.413", "O 1.566 2.334 1.387", "O 2.183 -1.617 1.732", "H -2.471 0.992 1.374", "H -2.184 -1.479 1.587", "H -0.445 0.066 2.505", "H -0.462 -2.399 -3.312", "H -0.844 -3.472 -1.089", "H 1.471 -2.836 -1.787", "H -1.764 2.611 -1.769", "H -1.066 1.215 -3.719", "H 0.643 2.518 -2.438", "H -3.567 0.071 -1.369", "H 1.357 -2.065 1.968", "H 2.228 1.302 2.788", "H 2.465 -0.212 2.924", "H 0.639 2.551 1.564", "H 1.526 1.561 0.762", "H 2.109 0.182 -0.924", "H 1.932 -1.008 0.986"], "intermediate 1": ["Ge -0.239 1.694 -2.204", "Ge -0.820 -0.301 -0.935", "Ge 0.237 -2.397 -1.588", "Ge -1.533 -0.019 1.376", "O -2.621 -0.659 -1.651", "F -4.256 1.049 -1.304", "F 1.318 0.154 -0.015", "O 2.504 0.482 3.517", "O 1.519 2.231 1.529", "O 2.288 -1.598 1.627", "H -0.081 2.909 -1.266", "H 1.093 1.492 -2.957", "H -1.333 2.029 -3.244", "H 1.656 -2.150 -2.137", "H -0.598 -3.091 -2.688", "H 0.341 -3.361 -0.388", "H -0.635 -0.829 2.329", "H -2.993 -0.493 1.554", "H -1.460 1.467 1.785", "H -3.542 0.309 -1.467", "H 1.925 -0.960 0.951", "H 2.163 1.181 2.916", "H 2.490 -0.318 2.947", "H 0.610 2.486 1.746", "H 1.417 1.462 0.900", "H -2.585 -0.877 -2.596", "H 3.136 -1.894 1.264"], "saddle 1": ["Ge 1.638 -1.041 1.719", "Ge 0.706 0.040 -0.256", "Ge -1.409 -0.673 -1.238", "Ge 1.891 1.938 -1.231", "O -0.421 1.457 1.030", "F 1.693 -1.273 -1.423", "F -1.682 3.035 -0.174", "O -1.881 -2.675 1.971", "O -2.043 0.002 2.637", "O 1.321 -0.701 -3.998", "H 3.177 -0.922 1.688", "H 1.285 -2.545 1.713", "H 1.123 -0.419 3.032", "H -2.635 -0.180 -0.447", "H -1.451 -2.212 -1.320", "H -1.507 -0.120 -2.678", "H 3.243 1.496 -1.828", "H 1.055 2.587 -2.355", "H 2.159 3.014 -0.156", "H 0.192 1.949 1.598", "H -1.037 2.246 0.434", "H -1.911 -1.711 2.183", "H -0.976 -2.828 1.662", "H -1.463 0.551 2.045", "H -2.944 0.310 2.456", "H 1.477 -0.928 -3.050", "H 0.401 -0.397 -4.016"], "intermediate 2": ["Ge 1.063 1.371 2.485", "Ge -0.368 1.694 0.534", "Ge -2.786 1.668 0.861", "Ge 0.520 1.269 -1.702", "O -0.788 -0.785 0.725", "F 1.397 -2.162 0.484", "F -0.127 3.579 0.448", "O 0.478 -3.195 -1.690", "O 3.377 -0.559 -0.017", "O -1.877 -1.793 -1.652", "H 2.531 1.667 2.109", "H 0.977 -0.054 3.061", "H 0.644 2.376 3.581", "H -3.360 3.097 0.743", "H -3.466 0.776 -0.197", "H -3.136 1.115 2.258", "H -0.481 1.809 -2.748", "H 1.841 2.050 -1.867", "H 0.777 -0.217 -1.991", "H -1.062 -2.349 -1.749", "H 2.603 -1.154 0.187", "H 0.070 -1.294 0.684", "H 0.885 -2.807 -0.858", "H 3.119 0.308 0.329", "H -1.278 -1.086 -0.072", "H -2.601 -2.425 -1.530", "H 1.047 -2.896 -2.414"], "held point 2": ["Ge 1.063 1.371 2.485", "Ge -0.368 1.694 0.534", "Ge -2.786 1.668 0.861", "Ge 0.520 1.269 -1.702", "O -0.788 -0.785 0.725", "F 1.397 -2.162 0.484", "F -0.127 3.579 0.448", "O 0.478 -3.195 -1.690", "O 3.377 -0.559 -0.017", "O -1.877 -1.793 -1.652", "H 2.531 1.667 2.109", "H 0.977 -0.054 3.061", "H 0.644 2.376 3.581", "H -3.360 3.097 0.743", "H -3.466 0.776 -0.197", "H -3.136 1.115 2.258", "H -0.481 1.809 -2.748", "H 1.841 2.050 -1.867", "H 0.777 -0.217 -1.991", "H -1.062 -2.349 -1.749", "H 2.603 -1.154 0.187", "H 0.070 -1.294 0.684", "H 0.885 -2.807 -0.858", "H 3.119 0.308 0.329", "H -1.278 -1.086 -0.072", "H -2.601 -2.425 -1.530", "H 1.047 -2.896 -2.414"], "the products' complex": ["Ge -0.122 2.703 0.994", "Ge -1.061 0.489 1.400", "Ge -2.492 -0.454 -0.339", "Ge 0.189 -1.057 2.811", "O 0.736 1.041 -2.498", "F 0.723 -0.137 -0.150", "F -2.410 0.969 2.632", "O 0.546 -2.586 -1.076", "O 0.306 -1.486 -3.671", "O 3.213 0.431 0.505", "H -0.845 3.757 1.863", "H -0.289 3.102 -0.486", "H 1.380 2.737 1.342", "H -3.966 -0.086 -0.056", "H -2.382 -1.993 -0.369", "H -2.110 0.090 -1.728", "H -0.546 -1.266 4.155", "H 0.334 -2.427 2.119", "H 1.598 -0.508 3.109", "H -0.012 1.655 -2.515", "H 0.711 0.643 -1.588", "H 0.610 -1.679 -0.675", "H -0.321 -2.913 -0.794", "H 0.364 -1.980 -2.823", "H 2.273 0.215 0.279", "H 0.418 -0.553 -3.385", "H 3.156 1.293 0.943"], "saddle 2": ["Ge 0.781 -1.386 -2.576", "Ge 0.355 -0.123 -0.536", "Ge 1.601 1.928 -0.095", "Ge -1.467 -0.766 0.952", "O 1.693 -1.291 0.564", "F -1.080 1.059 -1.617", "F 0.678 -1.712 4.387", "O 1.883 -0.443 2.820", "O -2.123 2.853 0.034", "O -2.892 -0.435 -2.832", "H 0.513 -0.529 -3.829", "H -0.116 -2.640 -2.637", "H 2.254 -1.850 -2.600", "H 3.117 1.640 -0.159", "H 1.266 3.040 -1.108", "H 1.281 2.446 1.325", "H -1.726 0.347 1.991", "H -1.132 -2.068 1.708", "H -2.768 -0.984 0.152", "H 2.577 -1.276 0.166", "H 1.257 -1.075 3.610", "H 1.801 -0.874 1.689", "H 1.529 0.459 2.803", "H -2.123 2.400 0.890", "H -1.743 2.187 -0.590", "H -2.219 0.131 -2.378", "H -3.196 -1.038 -2.137"]}, "run_times": ["search by a learned potential (OrbMol-v2) plus a model of solvation (27 atoms): 722 s on 32 vCPUs (AMD EPYC).", "convergence of saddles, with the descents to their ends, by B3LYP-D4 in C-PCM water, in PySCF, 6 runs (27 atoms): 627 to 2,787 s each on 16 vCPUs (AMD EPYC, Intel Xeon).", "relaxation of the lowest candidates by B3LYP-D4 in C-PCM water, in PySCF, 4 runs (27 atoms): 695 to 1,227 s each on 16 vCPUs (AMD EPYC, Intel Xeon).", "vibrations by B3LYP-D4 in C-PCM water, in PySCF, 8 runs (27 atoms): 648 to 1,011 s each on 32 vCPUs (AMD EPYC, Intel Xeon).", "def2-TZVPD single points in PySCF, in four functionals in SMD water, and in ωB97M-V also in C-PCM and a vacuum, 12 runs (27 atoms): 505 to 1,001 s each on 8 vCPUs (AMD EPYC, Intel Xeon).", "search by a learned potential (OrbMol-v2) plus a model of solvation, 6 runs (12 to 27 atoms): 25 to 644 s each on 16 vCPUs (AMD EPYC).", "relaxed scan of a bond by B3LYP-D4 in C-PCM water, in PySCF, 2 runs (27 atoms): 171 to 210 s each on 16 vCPUs (AMD EPYC).", "relaxation of the lowest candidates by B3LYP-D4 in C-PCM water, in PySCF, 2 runs (14 to 15 atoms): 65 to 80 s each on 8 vCPUs (AMD EPYC).", "vibrations by B3LYP-D4 in C-PCM water, in PySCF, 2 runs (14 to 15 atoms): 234 to 257 s each on 16 vCPUs (AMD EPYC, Intel Xeon).", "relaxation of the lowest candidates by B3LYP-D4 in C-PCM water, in PySCF, 6 runs (2 to 12 atoms): 12 to 130 s each on 4 vCPUs (AMD EPYC, Intel Xeon).", "vibrations by B3LYP-D4 in C-PCM water, in PySCF, 5 runs (2 to 12 atoms): 7 to 189 s each on 4 vCPUs (AMD EPYC, Intel Xeon).", "def2-TZVPD single points in PySCF, in four functionals in SMD water, and in ωB97M-V also in C-PCM and a vacuum, 6 runs (2 to 15 atoms): 11 to 275 s each on 4 vCPUs (AMD EPYC, Intel Xeon).", "search by a learned potential (OrbMol-v2) plus a model of solvation, 2 runs (2 to 3 atoms): 10 to 11 s each on 4 vCPUs (AMD EPYC)."]}